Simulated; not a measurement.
{"formula": "Pb2TmSbO6", "space_group": "R-3", "property": "orbital make-up of the electronic states", "method": {"name": "r²SCAN, with Löwdin's projections of the states", "program": "our DFT code", "known_error": "In our tests on 61 crystals, our DFT code and VASP agreed within 0.05 eV on a centre and 1 point on a share nine times in ten, but another choice of orbitals often changes a share by 10 to 60% of itself, and typically moves a centre by 0.1 eV, or by 0.3 for an early metal's d and 0.7 for a metal's p."}, "notes": ["Our DFT code projects the states on free atoms' orbitals, made orthogonal by Löwdin's method, and our own script averages over energy, so counts and shares are approximate.", "A shell's centre is the mean energy of the middle 80% of its filled states, over all its element's atoms, and its marks are the means around their 10% and 90% points. Its count includes its share of the bonds, so a formally empty shell has one too.", "What a shell has below the lowest energy that is counted, as in the 2s bands of N, O and F, is left out, so its count can be short.", "Energies are from the valence-band top, and states are counted down to −12 eV, or −17 for Pb 6s and Sb 5s. A shell may have gaps between its marks, so its centre is a mean and needn't be a level. Weight in a distant band can pull a mark far out, and the centre too.", "The shares of the highest filled and the lowest empty state are means over any states that are degenerate with them. Those within 0.3 eV can differ, since a flatter band nearby can outweigh that state.", "The rest of the states lies in shells that aren't named, such as most elements' outer s, or in no orbital, as between the atoms. Most metals' empty p shells aren't projected on, so their neighbours' counts and shares take in part of that weight.", "The d shell of Tm is wide enough to take in part of the neighbours' states, so its weight in the filled states can be too high.", "These states are calculated without spin–orbit coupling, which would split Pb 6p and Sb 5p.", "The remaining notes are on the crystal's structure and ground state.", "Tm is calculated as trivalent, with its 4f electrons held in the core, so their moment and levels are left out. Its PAW file is pslibrary's, regenerated with an added f projector that was set by agreement with VASP.", "Tm's empty 4f level may really lie below the conduction band, and narrow the gap.", "The gap in r²SCAN is usually too narrow, unless a real 4f level lies inside it.", "With spin–orbit coupling a gap in r²SCAN is usually too narrow, so it needn't be nearer the real one than the gap without.", "The ground state's values with spin–orbit coupling are our DFT code's without it, plus the changes that VASP finds in r²SCAN, since our DFT code can't add it with our PAW files that hold 4f electrons in the core."], "caution": "The crystal's structure or ground state is in some doubt; see the notes after the results.", "values": {"filled_shells": {"Pb 6s": {"electrons_per_atom": 1.9, "centre_eV": -5.61, "lower_mark_eV": -7.3, "upper_mark_eV": -0.5}, "Pb 6p": {"electrons_per_atom": 0.9, "centre_eV": -2.89, "lower_mark_eV": -4.5, "upper_mark_eV": -1.4}, "Tm 5d": {"electrons_per_atom": 1.3, "centre_eV": -3.56, "lower_mark_eV": -7.1, "upper_mark_eV": -1.4}, "Sb 5s": {"electrons_per_atom": 0.7, "centre_eV": -7.91, "lower_mark_eV": -8.2, "upper_mark_eV": -7.2}, "Sb 5p": {"electrons_per_atom": 1.0, "centre_eV": -4.65, "lower_mark_eV": -5.6, "upper_mark_eV": -3.8}, "O 2p": {"electrons_per_atom": 5.0, "centre_eV": -2.29, "lower_mark_eV": -5.3, "upper_mark_eV": -0.7}}, "shares_within_0.3_eV_of_the_valence_band_top_percent": {"O 2p": 77, "Pb 6s": 18, "Pb 6p": 2, "Tm 5d": 1, "the rest": 2}, "shares_within_0.3_eV_of_the_conduction_band_bottom_percent": {"Pb 6p": 59, "O 2p": 12, "Tm 5d": 7, "Sb 5s": 2, "Pb 6s": 1, "the rest": 19}, "shares_of_the_highest_filled_state_percent": {"O 2p": 75, "Pb 6s": 22, "Pb 6p": 1, "the rest": 2}, "shares_of_the_lowest_empty_state_percent": {"Pb 6p": 59, "O 2p": 10, "Tm 5d": 8, "Sb 5s": 2, "the rest": 21}}, "structure": {"cell": {"a": 5.887, "c": 14.068}, "sites": [["Pb", "6c", 0, 0, 0.2615], ["Tm", "3a", 0, 0, 0], ["Sb", "3b", 0, 0, 0.5], ["O", "18f", 0.0266, 0.4532, 0.2504]], "relaxed_in": "r²SCAN", "starting_structure": "a calculated one from the Materials Project"}, "ground_state": {"method": "r²SCAN", "program": "our DFT code", "energy_above_hull_meV_per_atom": 24, "magnetic_order_without_4f_moments": "none"}, "notes_on_the_results": {"notes": ["The remaining notes are on the crystal's structure and ground state.", "Another structure of this formula, one from the Materials Project in space group C2/c, lies 7 meV per atom below the crystal.", "The ground state's band edges weren't searched for again with spin–orbit coupling, so its gap with that may be too wide."]}, "run_times": {"this_property": ["Our DFT code, r²SCAN single point with density of states (10 atoms, 6×6×6 k-mesh, 12×12×12 k-mesh for the density of states): 14 s on 16 vCPUs (AMD EPYC)."]}}